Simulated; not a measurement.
{"formula": "Nb3Mo4", "space_group": "R-3", "property": "electric field gradients and quadrupole couplings", "method": {"name": "r²SCAN", "program": "dft", "known_error": "In our tests on 74 crystals, 83 quadrupole couplings of various elements lay typically 10% from the measured ones, and within 25% four times in five, though small ones can be far off."}, "notes": ["The gradients are for atoms at rest. Vzz is the tensor's principal value of largest size. A coupling is the size of eQVzz/h, for the isotope's tabulated quadrupole moment Q (Stone, IAEA, INDC(NDS)-0833, 2021). A site's number counts its element's sites in the structure's order."], "caution": "Some of these results are doubtful; see the notes after them.", "structure": {"cell": {"a": 12.014, "c": 5.553}, "sites": [["Nb", "18f", 0.0479, 0.238, 0.1668], ["Mo", "3a", 0, 0, 0], ["Mo", "3b", 0, 0, 0.5], ["Mo", "18f", 0.0472, 0.2363, 0.666]], "relaxed_in": "r²SCAN", "starting_structure": "a calculated one from the Alexandria database"}, "values": {"sites": {"Nb": {"Vzz_1e21_V_per_m2": 0.51, "asymmetry": 0.55, "Vzz_axis": "at 42° to its shortest bond (to Mo)", "isotope": "93Nb", "quadrupole_coupling_size_MHz": 3.91, "highest_NQR_line_MHz": 0.635}, "Mo1": {"Vzz_1e21_V_per_m2": -1.58, "asymmetry": 0.0, "isotope": "95Mo", "quadrupole_coupling_size_MHz": 0.838, "highest_NQR_line_MHz": 0.251}, "Mo2": {"Vzz_1e21_V_per_m2": null}, "Mo3": {"Vzz_1e21_V_per_m2": -0.96, "asymmetry": 0.47, "isotope": "95Mo", "quadrupole_coupling_size_MHz": 0.51, "highest_NQR_line_MHz": 0.147}}}, "ground_state": {"method": "r²SCAN", "program": "dft", "energy_above_hull_meV_per_atom": 10, "magnetic_order": "none"}, "notes_on_the_results": {"notes": ["In 10²¹ V/m², Vzz comes out as +0.17 (asymmetry 0.00) at Mo2. That isn't given as a value, since it changes much with the k-points.", "At Nb, a coarser mesh of k-points changes the gradient by 9%.", "By Löwdin's projections, Nb's d orbitals hold 4.27 electrons, and dxy + dx²−y² − (dxz + dyz)/2 − dz² is 0.00, with z along the axis of Vzz. These counts move charge from anions to cations, so they compare only between sites with like neighbours, and to about 0.03 electron. A positive imbalance makes Vzz more positive, but uneven p orbitals, which aren't counted, often outweigh it.", "At Mo1 and Mo3, a coarser mesh of k-points may change the gradient by up to a quarter, or by 0.04 × 10²¹ V/m² where it is small.", "The remaining notes are on the crystal's structure and ground state.", "Another structure of this formula, one built by analogy with a form of Ta₃Mo₄, in space group I4/mmm, lies 7 meV per atom below the crystal."]}, "run_times": {"this_property": ["r²SCAN single point with electric field gradients, 2 runs (14 atoms): 10 s (490 k-points) and 20 s (972 k-points) on 16 vCPUs (AMD EPYC).", "r²SCAN single point (14 atoms, 490 k-points): 18 s on 16 vCPUs (AMD EPYC).", "Together these used 13 vCPU-minutes."]}}